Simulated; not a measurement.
{"material": "In(101) on NaF(001) (rock salt structure)", "family": "metal films on oxides and halides", "design": {"metal": "In(101)", "substrate": "NaF(001)"}, "interface": "In(101) on NaF(001) (rock salt structure)", "metal_structure": "body-centred tetragonal", "model": "A clean film on a clean face, at 0 K. It is strained to a common cell with at least six of its atoms to a layer, and never to a smaller one or a multiple of that, even where the two lattices match, so it usually meets the face at many different sites. The work of adhesion is the work to part them, or twice the metal's surface energy if that is less. The contact angle follows from it by the Young–Dupré equation.", "method": "r²SCAN+rVV10 with PAW at 450 eV, in the DFT code. The learned potential PET-MAD searched for the face's reconstruction and the film's placing, and DFT relaxed the lowest that it found, with the ceramic's lower half held and the film's outer layers rigid. There is no dipole correction. Each material's crystal and surface energy, and an insulator's band edges, were calculated once beforehand, and aren't among this design's timed runs.", "check_against_measurements": {"summary": "The work of adhesion was compared with published wetting, mostly read at second hand (Harding 1970, Ogino 1973, Li 1992, Gladkikh 2015, and others). Nearly all is of liquid drops, whose works were divided by 0.78, the median ratio of the liquids' measured tensions to the calculated surface energies. On 46 pairs, changes were 0.73 J/m² off, against 0.84 for predicting none, but changes of substrate alone were no better than predicting none, and Fe, Co and Ni on silica came out about 1 J/m² too low. So the least change is supported only for a change of metal. A single contact angle, fitted to all pairs, does better, at 0.60. Pairs that reacted in the laboratory were left out, though some are allowed here, such as Ti on MgO. The angle was not scored, and the height and the barrier are unchecked. Three pairs that were found later, on Y₂O₃ and BaTiO₃, were missed by 0.4 to 0.6 J/m², and leave those figures nearly as they are. Only 16 of the listed crystals were compared, so the rest are unchecked, as are films of Sb, Bi and compounds.", "properties": {"work of adhesion": {"bar": "missed, with an error in a change of 0.73 J/m² where at most 0.45 was allowed, and 73% of signs right where 80% were needed", "least_change_taken_as_resolved": "0.8 J/m²"}}, "failed": {"a work of adhesion's change between two substrates": "an error in a change of 0.68 J/m², against a bar of 0.45 and 0.60 for predicting no change"}}, "caution": "Some of these results are doubtful; see the notes after them.", "work_of_adhesion_J_per_m2": 0.28, "work_to_part_J_per_m2": 0.28, "work_to_part_before_sides_relax_J_per_m2": 0.37, "work_to_part_by_PET_MAD_J_per_m2": 0.18, "contact_angle_degrees": 117, "metal_surface_energy_J_per_m2": 0.52, "ceramic_surface_energy_mean_of_both_faces_J_per_m2": 0.44, "first_layer_above_highest_ceramic_atom_angstrom": 2.95, "first_layer_to_nearest_ceramic_atom": {"In–F": {"least_angstrom": 2.69, "mean_angstrom": 3.08}, "In–Na": {"least_angstrom": 3.41, "mean_angstrom": 3.54}}, "in_the_top_angstrom_of_a_cell_of_the_bare_face": "1 F and 1 Na", "area_angstrom2": 114.9, "film_principal_strains": [0.0174, -0.0092], "angle_as_laid_between_film_shortest_in_plane_bond_and_face_shortest_repeat_degrees": 41.6, "k_mesh": [3, 2, 1], "electron_barrier_with_HSE06_edges_eV": 3.23, "ceramic_HSE06_gap_on_its_mesh_eV": 8.73, "barrier_range_over_the_middle_atoms_eV": 0.17, "barrier_definition": "The bulk's HSE06 conduction edge, lined up on the electrostatic potential at the slab's middle atoms, less the slab's r²SCAN+rVV10 Fermi level. The range is the span of those atoms' line-ups. That span is between single sites of a thin, relaxed slab, and isn't the mean's error. In 173 test designs the innermost atoms alone moved the mean by at most about 0.25 eV.", "bulk_HSE06_and_r2SCAN_edges_seconds_on_16_CPUs": 4, "structure_relaxed_by_PET_MAD": {"cell_angstrom": [[3.232, 9.696, 0.0], [-9.696, 6.464, 0.0], [0.0, 0.0, 29.04]], "elements": ["F", "F", "F", "F", "F", "F", "F", "F", "F", "F", "F", "Na", "Na", "Na", "Na", "Na", "Na", "Na", "Na", "Na", "Na", "Na", "F", "F", "F", "F", "F", "F", "F", "F", "F", "F", "F", "Na", "Na", "Na", "Na", "Na", "Na", "Na", "Na", "Na", "Na", "Na", "F", "F", "F", "F", "F", "F", "F", "F", "F", "F", "F", "Na", "Na", "Na", "Na", "Na", "Na", "Na", "Na", "Na", "Na", "Na", "F", "F", "F", "F", "F", "F", "F", "F", "F", "F", "F", "Na", "Na", "Na", "Na", "Na", "Na", "Na", "Na", "Na", "Na", "Na", "In", "In", "In", "In", "In", "In", "In", "In", "In", "In", "In", "In", "In", "In", "In", "In", "In", "In", "In", "In", "In", "In", "In", "In", "In", "In", "In", "In", "In", "In", "In", "In", "In", "In", "In", "In", "In", "In", "In", "In", "In", "In", "In", "In", "In", "In", "In", "In"], "positions_angstrom": [[-4.846, 8.077, 5.5], [-4.846, 11.308, 5.5], [-4.846, 14.54, 5.5], [-1.614, 4.845, 5.5], [-1.614, 8.077, 5.5], [-1.614, 11.308, 5.5], [-4.846, 4.845, 5.5], [-8.078, 8.077, 5.5], [-8.078, 11.308, 5.5], [1.618, 8.077, 5.5], [-1.614, 1.613, 5.5], [-6.463, 6.46, 5.533], [-6.463, 9.692, 5.533], [-6.463, 12.924, 5.533], [-3.231, 3.228, 5.533], [-3.231, 6.46, 5.533], [-3.231, 9.692, 5.533], [-3.231, 12.924, 5.533], [-6.463, 16.156, 5.533], [0.001, 3.228, 5.533], [0.001, 6.46, 5.533], [0.001, 9.692, 5.533], [-6.464, 6.464, 7.819], [-6.464, 9.696, 7.819], [-6.464, 12.928, 7.819], [-3.232, 3.232, 7.819], [-3.232, 6.464, 7.819], [-3.232, 9.696, 7.819], [-3.232, 12.928, 7.819], [0.0, 0.0, 7.819], [0.0, 3.232, 7.819], [0.0, 6.464, 7.819], [0.0, 9.696, 7.819], [-4.848, 8.08, 7.819], [-4.848, 11.312, 7.819], [-4.848, 14.544, 7.819], [-1.616, 4.848, 7.819], [-1.616, 8.08, 7.819], [-1.616, 11.312, 7.819], [-4.848, 4.848, 7.819], [-8.08, 8.08, 7.819], [1.616, 4.848, 7.819], [1.616, 8.08, 7.819], [-1.616, 1.616, 7.819], [-4.84, 8.079, 10.152], [-4.839, 11.316, 10.167], [-4.856, 14.542, 10.158], [-1.622, 4.846, 10.154], [-1.619, 8.086, 10.15], [-1.62, 11.313, 10.148], [-4.858, 4.849, 10.158], [-8.093, 8.073, 10.159], [1.615, 4.851, 10.148], [1.627, 8.082, 10.158], [-1.619, 1.617, 10.15], [-6.467, 6.471, 10.102], [-6.468, 9.694, 10.095], [-6.468, 12.919, 10.106], [-3.236, 3.241, 10.097], [-3.232, 6.463, 10.106], [-3.234, 9.693, 10.106], [-3.235, 12.928, 10.104], [-0.004, 0.005, 10.102], [-0.003, 3.238, 10.11], [-0.003, 6.461, 10.1], [-0.001, 9.692, 10.095], [-6.477, 6.453, 12.47], [-6.467, 9.698, 12.374], [-6.458, 12.941, 12.535], [-3.25, 3.251, 12.462], [-3.229, 6.475, 12.475], [-3.204, 9.69, 12.548], [-3.239, 12.905, 12.497], [-0.004, 0.01, 12.537], [-0.028, 3.224, 12.492], [0.006, 6.456, 12.43], [0.006, 9.702, 12.439], [-4.867, 8.074, 12.425], [-4.887, 11.269, 12.442], [-4.839, 14.553, 12.396], [-1.618, 4.865, 12.425], [-1.593, 8.054, 12.41], [-1.596, 11.311, 12.388], [-4.849, 4.875, 12.419], [-8.053, 8.121, 12.443], [1.601, 4.832, 12.423], [1.591, 8.072, 12.42], [-1.638, 1.63, 12.397], [-6.437, 16.258, 15.159], [-6.293, 13.282, 15.212], [-4.362, 20.421, 15.83], [-7.004, 19.241, 15.354], [-9.486, 16.274, 15.348], [-9.687, 13.174, 15.503], [-9.554, 22.511, 15.433], [-9.984, 19.413, 15.258], [-12.491, 16.184, 15.178], [-11.93, 24.793, 15.81], [-13.105, 22.138, 15.39], [-12.993, 19.167, 15.131], [-5.092, 15.43, 18.15], [-6.126, 12.258, 18.253], [-4.046, 18.607, 18.337], [-7.202, 17.825, 18.19], [-8.29, 14.692, 18.1], [-6.21, 21.146, 18.259], [-9.294, 20.345, 18.173], [-10.461, 17.222, 18.155], [-8.294, 23.699, 18.172], [-11.46, 22.719, 18.226], [-12.577, 19.607, 18.164], [-13.654, 16.404, 18.235], [-3.711, 16.702, 20.841], [-4.788, 13.47, 20.841], [-2.633, 19.934, 20.841], [-5.865, 19.126, 20.841], [-6.942, 15.894, 20.841], [-8.02, 12.662, 20.841], [-8.02, 21.55, 20.841], [-9.097, 18.318, 20.841], [-10.174, 15.086, 20.841], [-10.174, 23.974, 20.841], [-11.252, 20.742, 20.841], [-12.329, 17.51, 20.841], [-5.646, 17.11, 23.54], [-6.723, 13.878, 23.54], [-4.568, 20.342, 23.54], [-7.8, 19.534, 23.54], [-8.878, 16.302, 23.54], [-6.723, 22.766, 23.54], [-9.955, 21.958, 23.54], [-11.032, 18.726, 23.54], [-12.11, 15.494, 23.54], [-12.11, 24.382, 23.54], [-13.187, 21.15, 23.54], [-14.264, 17.918, 23.54]]}, "structure_relaxed_by_DFT": {"cell_angstrom": [[3.232, 9.696, 0.0], [-9.696, 6.464, 0.0], [0.0, 0.0, 29.04]], "elements": ["F", "F", "F", "F", "F", "F", "F", "F", "F", "F", "F", "Na", "Na", "Na", "Na", "Na", "Na", "Na", "Na", "Na", "Na", "Na", "F", "F", "F", "F", "F", "F", "F", "F", "F", "F", "F", "Na", "Na", "Na", "Na", "Na", "Na", "Na", "Na", "Na", "Na", "Na", "F", "F", "F", "F", "F", "F", "F", "F", "F", "F", "F", "Na", "Na", "Na", "Na", "Na", "Na", "Na", "Na", "Na", "Na", "Na", "F", "F", "F", "F", "F", "F", "F", "F", "F", "F", "F", "Na", "Na", "Na", "Na", "Na", "Na", "Na", "Na", "Na", "Na", "Na", "In", "In", "In", "In", "In", "In", "In", "In", "In", "In", "In", "In", "In", "In", "In", "In", "In", "In", "In", "In", "In", "In", "In", "In", "In", "In", "In", "In", "In", "In", "In", "In", "In", "In", "In", "In", "In", "In", "In", "In", "In", "In", "In", "In", "In", "In", "In", "In"], "positions_angstrom": [[-4.846, 8.077, 5.5], [-4.846, 11.308, 5.5], [-4.846, 14.54, 5.5], [-1.614, 4.845, 5.5], [-1.614, 8.077, 5.5], [-1.614, 11.308, 5.5], [-4.846, 4.845, 5.5], [-8.078, 8.077, 5.5], [-8.078, 11.308, 5.5], [1.618, 8.077, 5.5], [-1.614, 1.613, 5.5], [-6.463, 6.46, 5.533], [-6.463, 9.692, 5.533], [-6.463, 12.924, 5.533], [-3.231, 3.228, 5.533], [-3.231, 6.46, 5.533], [-3.231, 9.692, 5.533], [-3.231, 12.924, 5.533], [-6.463, 16.156, 5.533], [0.001, 3.228, 5.533], [0.001, 6.46, 5.533], [0.001, 9.692, 5.533], [-6.464, 6.464, 7.819], [-6.464, 9.696, 7.819], [-6.464, 12.928, 7.819], [-3.232, 3.232, 7.819], [-3.232, 6.464, 7.819], [-3.232, 9.696, 7.819], [-3.232, 12.928, 7.819], [0.0, 0.0, 7.819], [0.0, 3.232, 7.819], [0.0, 6.464, 7.819], [0.0, 9.696, 7.819], [-4.848, 8.08, 7.819], [-4.848, 11.312, 7.819], [-4.848, 14.544, 7.819], [-1.616, 4.848, 7.819], [-1.616, 8.08, 7.819], [-1.616, 11.312, 7.819], [-4.848, 4.848, 7.819], [-8.08, 8.08, 7.819], [1.616, 4.848, 7.819], [1.616, 8.08, 7.819], [-1.616, 1.616, 7.819], [-4.841, 8.083, 10.113], [-4.841, 11.317, 10.137], [-4.852, 14.54, 10.131], [-1.618, 4.85, 10.12], [-1.613, 8.085, 10.117], [-1.619, 11.316, 10.124], [-4.855, 4.844, 10.125], [-8.088, 8.078, 10.124], [1.618, 4.855, 10.119], [1.627, 8.084, 10.131], [-1.618, 1.617, 10.122], [-6.465, 6.471, 10.107], [-6.467, 9.694, 10.097], [-6.466, 12.924, 10.122], [-3.232, 3.239, 10.108], [-3.232, 6.465, 10.109], [-3.232, 9.694, 10.123], [-3.234, 12.927, 10.116], [0.002, 0.008, 10.123], [-0.0, 3.236, 10.117], [0.001, 6.464, 10.106], [0.002, 9.695, 10.101], [-6.465, 6.458, 12.368], [-6.464, 9.696, 12.349], [-6.456, 12.943, 12.458], [-3.248, 3.249, 12.413], [-3.227, 6.475, 12.388], [-3.212, 9.687, 12.444], [-3.235, 12.907, 12.468], [0.007, 0.016, 12.47], [-0.018, 3.234, 12.394], [0.011, 6.465, 12.392], [0.01, 9.704, 12.384], [-4.86, 8.073, 12.401], [-4.878, 11.27, 12.43], [-4.833, 14.564, 12.394], [-1.616, 4.861, 12.412], [-1.595, 8.065, 12.398], [-1.593, 11.303, 12.389], [-4.846, 4.875, 12.408], [-8.055, 8.112, 12.437], [1.606, 4.836, 12.41], [1.604, 8.088, 12.416], [-1.625, 1.632, 12.397], [-6.386, 16.291, 15.247], [-6.305, 13.297, 15.243], [-4.388, 20.429, 15.795], [-7.062, 19.257, 15.438], [-9.445, 16.278, 15.421], [-9.73, 13.155, 15.468], [-9.596, 22.504, 15.452], [-10.033, 19.434, 15.315], [-12.466, 16.116, 15.242], [-11.982, 24.818, 15.741], [-13.048, 22.069, 15.496], [-13.015, 19.095, 15.146], [-5.084, 15.389, 18.176], [-6.119, 12.24, 18.232], [-4.046, 18.59, 18.307], [-7.203, 17.788, 18.225], [-8.3, 14.64, 18.106], [-6.192, 21.144, 18.241], [-9.296, 20.266, 18.21], [-10.5, 17.088, 18.208], [-8.326, 23.617, 18.166], [-11.469, 22.695, 18.225], [-12.558, 19.531, 18.177], [-13.689, 16.368, 18.211], [-3.706, 16.729, 20.8], [-4.784, 13.497, 20.8], [-2.629, 19.961, 20.8], [-5.861, 19.153, 20.8], [-6.938, 15.921, 20.8], [-8.016, 12.689, 20.8], [-8.016, 21.577, 20.8], [-9.093, 18.345, 20.8], [-10.17, 15.113, 20.8], [-10.17, 24.001, 20.8], [-11.248, 20.769, 20.8], [-12.325, 17.537, 20.8], [-5.642, 17.137, 23.499], [-6.719, 13.905, 23.499], [-4.564, 20.369, 23.499], [-7.796, 19.561, 23.499], [-8.874, 16.329, 23.499], [-6.719, 22.793, 23.499], [-9.951, 21.985, 23.499], [-11.028, 18.753, 23.499], [-12.105, 15.521, 23.499], [-12.105, 24.409, 23.499], [-13.183, 21.177, 23.499], [-14.26, 17.945, 23.499]]}, "notes_on_the_results": {"warnings": ["The first layer's atoms have moved sideways against one another by 0.8 Å in rms, so that layer has turned or rearranged under the rest of the film, and the results are for that structure. In PET-MAD this placing takes 0.18 J/m² to part, against a median of 0.18 for all 16."]}, "run_times": ["search of a film's placings with PET-MAD (136 atoms): 109 s on 16 vCPUs (AMD EPYC).", "r²SCAN+rVV10 relaxation of a slab, 5 runs (48 to 136 atoms): 34 to 264 s each on 16 vCPUs (AMD EPYC).", "r²SCAN+rVV10 levels of a slab (136 atoms): 60 s on 16 vCPUs (AMD EPYC)."]}